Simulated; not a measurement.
{"formula": "K2AgSbS4", "space_group": "Pnn2", "property": "point defect", "of": {"defect": "S vacancy", "site": ["S", "4c", 0.2182, 0.577, 0.64]}, "method": {"name": "HSE06 supercell at one k-point, with the atoms held where r²SCAN+rVV10 left them after a search in PBEsol, and corrected for its size", "program": "VASP 6.6.1, with our DFT code for the band gap and the permittivities, and pydefect 0.10.1 for the correction", "known_error": "Seven anion vacancies' levels were 0.5 eV from measured ones on average."}, "notes": ["Charges from +2 to 0 were calculated, in a supercell of 64 atoms whose images lie 12.9 Å apart. There, at one mean-value k-point, away from Γ, VASP relaxed eight defect structures with PBEsol, and then, with r²SCAN+rVV10, the best at each charge that the defect held. A relaxation stops, often at its first step in the second functional, once it is predicted to gain under 4 meV more in the first or 8 meV in the second, and that gain is counted. One that runs out of steps may have up to 50 meV left. The size correction (after Kumagai and Oba) uses a static permittivity of 8.4 to 8.9 by axis. Of three sites it is on the one that is lowest at a charge of +2, by 0.01 and 0.04 eV in PBEsol. Its other charges were started only there, and on another site its levels may differ. Of the four sites that S has, only three were calculated.", "VASP then ran HSE06 on one of the defect's structures and on the perfect cell, with the atoms held. Those are the states that were stable in r²SCAN or might become so, and the hybrid hasn't tested any other charge. The valence-band top is the perfect cell's highest level, moved by r²SCAN's step from its k-point to the true top, and the gap of 2.2 eV is HSE06's by our DFT code. These values leave out spin–orbit coupling, which hardly changes the ground state's gap.", "The remaining notes are on the crystal's structure and ground state.", "r²SCAN+rVV10 puts Cu's and Ag's filled d levels too high, so such a compound's gap is typically 0.6 to 1.1 eV too narrow, and can close."], "caution": "Some of these results are doubtful; see the notes after them.", "values": {"host_band_gap_eV": 2.2, "stable_charges": [0], "further_charges_may_be_stable": true, "transition_levels": []}, "structure": {"cell": {"a": 10.212, "b": 10.494, "c": 7.852}, "sites": [["K", "2a", 0, 0, 0], ["K", "2b", 0, 0.5, 0.3376], ["K", "4c", 0.2548, 0.2291, 0.4994], ["Ag", "2a", 0, 0, 0.5125], ["Ag", "2b", 0, 0.5, 0.7968], ["Sb", "4c", 0.2281, 0.7742, 0.5001], ["S", "4c", 0.0449, 0.7974, 0.3196], ["S", "4c", 0.075, 0.2783, 0.8438], ["S", "4c", 0.2145, 0.9486, 0.6881], ["S", "4c", 0.2182, 0.577, 0.64]], "relaxed_in": "r²SCAN+rVV10", "starting_structure": "a measured one from the Crystallography Open Database"}, "ground_state": {"method": "r²SCAN+rVV10", "program": "our DFT code", "energy_above_hull_meV_per_atom": 2, "magnetic_order": "none"}, "notes_on_the_results": {"notes": ["The defect seems to be neutral at every Fermi level, with no level found in the gap. No positive state was found to be stable in the gap. No negative state was found to be stable in the gap.", "Counting from the valence-band top, the study from r²SCAN+rVV10's energies, in the same gap, has no level in the gap.", "At a charge of 0, its nearest Sb (at first 2.35 Å away) moves about 0.3 Å inwards, and its nearest Ag (at first 2.67 Å away) moves about 0.25 Å outwards.", "No run was made at a negative charge, since the search stops where PBEsol shows no level of the defect's own for more electrons, so such a state isn't ruled out.", "The study in r²SCAN has these doubts, which the hybrid hasn't tested. A separate search, for the crystal's doping limits, found this defect lower, with a formation energy at the valence-band top of 4.48 eV at a charge of −2, though perhaps on another site. So a stable charge or a level may be missing or wrong here."]}, "run_times": {"this_property": ["Our DFT code, r²SCAN single point (32 atoms, 3×3×3 k-mesh): 34 s on 4 vCPUs (AMD EPYC).", "Our DFT code, r²SCAN single point (32 atoms, 54 k-points): 22 s on 16 vCPUs (AMD EPYC).", "Our DFT code, r²SCAN single point with band energies, 3 runs (32 atoms): from 17 s (36 k-points, bands at 4 k-points) to 43 s (3×3×3 k-mesh, bands at 47 k-points) on 16 vCPUs, summing to 85 s.", "Our DFT code, HSE06 single point with band energies (32 atoms, 12 k-points, bands at 2 k-points): 3.9 min on 32 vCPUs (Intel Xeon).", "Our DFT code, r²SCAN DFPT Γ-point phonons, permittivity and Born charges with their ground state (32 atoms, 24 k-points, further k-points of its own for the field's response): 3.7 min on 16 vCPUs (AMD EPYC).", "pydefect, finite-size charge corrections, 5 runs: 2 s each on 4 vCPUs (Intel Xeon), summing to 10 s.", "Its runs, timed or not, include those on the perfect crystal, and the semilocal search for the defect's structures."]}}